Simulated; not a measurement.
{"formula": "ZnIn4P4S", "space_group": "R3m", "property": "shifts of the vibrations at Γ with pressure", "method": {"name": "harmonic modes at Γ, from force constants by displacements in r²SCAN+rVV10, in cells with 2% less and more volume, with the shape and atoms relaxed", "program": "The DFT code, with our own scripts for the modes and their slopes", "known_error": "In our tests on 14 insulators without moments, half of 62 measured slopes, all under 10 cm⁻¹ per GPa, were met within 0.4, and nine in ten within 1.1."}, "notes": ["A Grüneisen parameter is −d ln ν/d ln V, and a slope is that times the frequency over the bulk modulus, both at zero pressure and 0 K.", "Under 50 cm⁻¹ neither a Grüneisen parameter nor a slope counts as a value, since a small error in the forces can change them much.", "In our tests, two codes' Grüneisen parameters differed by up to 0.15 for lines above 170 cm⁻¹, and mostly by up to 0.4 for those from 90 to 150, and none under 90 was compared. For a line near 90 cm⁻¹ that pressure softens fast, they were −5.9 and −4.4.", "Polar modes are taken at their transverse frequencies."], "caution": "The crystal's structure or ground state is in some doubt; see the notes after the results.", "structure": {"cell": {"a": 4.113, "c": 50.026}, "sites": [["Zn", "3a", 0, 0, 0], ["In", "3a", 0, 0, 0.2001], ["In", "3a", 0, 0, 0.3966], ["In", "3a", 0, 0, 0.6015], ["In", "3a", 0, 0, 0.7983], ["P", "3a", 0, 0, 0.0461], ["P", "3a", 0, 0, 0.2513], ["P", "3a", 0, 0, 0.4478], ["P", "3a", 0, 0, 0.8495], ["S", "3a", 0, 0, 0.6516]], "relaxed_in": "r²SCAN+rVV10", "starting_structure": "a calculated one, made by putting other elements into a structure from the Materials Project or the Crystallography Open Database and relaxing it with the learned potential PET-OMat"}, "values": {"highest_mode_slope_cm-1_per_GPa": 5.7, "highest_mode_gruneisen_parameter": 1.11, "least_gruneisen_parameter_of_modes_from_50_cm-1": -1.6, "modes": [{"frequency_cm-1": 38, "symmetry": "E", "allowed_in": "Raman and infrared", "gruneisen_parameter": null, "slope_cm-1_per_GPa": null, "kinetic_energy_and_motion": "In 75%, P 18%"}, {"frequency_cm-1": 41, "symmetry": "E", "allowed_in": "Raman and infrared", "gruneisen_parameter": null, "slope_cm-1_per_GPa": null, "kinetic_energy_and_motion": "In 67%, P 16%"}, {"frequency_cm-1": 52, "symmetry": "E", "allowed_in": "Raman and infrared", "gruneisen_parameter": -1.6, "slope_cm-1_per_GPa": -1.2, "kinetic_energy_and_motion": "In 80%, P 17%"}, {"frequency_cm-1": 57, "symmetry": "E", "allowed_in": "Raman and infrared", "gruneisen_parameter": -1.0, "slope_cm-1_per_GPa": -0.8, "kinetic_energy_and_motion": "Zn 48%, In 34%"}, {"frequency_cm-1": 96, "symmetry": "A1", "allowed_in": "Raman and infrared", "gruneisen_parameter": 1.0, "slope_cm-1_per_GPa": 1.4, "kinetic_energy_and_motion": "In 82%"}, {"frequency_cm-1": 104, "symmetry": "A1", "allowed_in": "Raman and infrared", "gruneisen_parameter": 1.1, "slope_cm-1_per_GPa": 1.6, "kinetic_energy_and_motion": "In 63%, Zn 19%"}, {"frequency_cm-1": 156, "symmetry": "A1", "allowed_in": "Raman and infrared", "gruneisen_parameter": 0.9, "slope_cm-1_per_GPa": 2.0, "kinetic_energy_and_motion": "In 93%"}, {"frequency_cm-1": 172, "symmetry": "A1", "allowed_in": "Raman and infrared", "gruneisen_parameter": 0.72, "slope_cm-1_per_GPa": 1.8, "kinetic_energy_and_motion": "Zn 49%, In 43%"}, {"frequency_cm-1": 182, "symmetry": "E", "allowed_in": "Raman and infrared", "gruneisen_parameter": 3.0, "slope_cm-1_per_GPa": 7.8, "kinetic_energy_and_motion": "S 77%, Zn 22%"}, {"frequency_cm-1": 293, "symmetry": "A1", "allowed_in": "Raman and infrared", "gruneisen_parameter": 1.35, "slope_cm-1_per_GPa": 5.6, "kinetic_energy_and_motion": "P 46%, S 32%, In 19%"}, {"frequency_cm-1": 314, "symmetry": "E", "allowed_in": "Raman and infrared", "gruneisen_parameter": 1.25, "slope_cm-1_per_GPa": 5.6, "kinetic_energy_and_motion": "P 79%, In 20%"}, {"frequency_cm-1": 317, "symmetry": "E", "allowed_in": "Raman and infrared", "gruneisen_parameter": 1.28, "slope_cm-1_per_GPa": 5.7, "kinetic_energy_and_motion": "P 81%, In 19%"}, {"frequency_cm-1": 320, "symmetry": "E", "allowed_in": "Raman and infrared", "gruneisen_parameter": 1.29, "slope_cm-1_per_GPa": 5.9, "kinetic_energy_and_motion": "P 82%, In 18%"}, {"frequency_cm-1": 321, "symmetry": "E", "allowed_in": "Raman and infrared", "gruneisen_parameter": 1.31, "slope_cm-1_per_GPa": 6.0, "kinetic_energy_and_motion": "P 82%, In 18%"}, {"frequency_cm-1": 329, "symmetry": "A1", "allowed_in": "Raman and infrared", "gruneisen_parameter": 1.21, "slope_cm-1_per_GPa": 5.7, "kinetic_energy_and_motion": "P 60%, S 34%"}, {"frequency_cm-1": 334, "symmetry": "A1", "allowed_in": "Raman and infrared", "gruneisen_parameter": 1.22, "slope_cm-1_per_GPa": 5.8, "kinetic_energy_and_motion": "P 85%"}, {"frequency_cm-1": 336, "symmetry": "A1", "allowed_in": "Raman and infrared", "gruneisen_parameter": 1.13, "slope_cm-1_per_GPa": 5.4, "kinetic_energy_and_motion": "P 74%, In 15%"}, {"frequency_cm-1": 362, "symmetry": "A1", "allowed_in": "Raman and infrared", "gruneisen_parameter": 1.11, "slope_cm-1_per_GPa": 5.7, "kinetic_energy_and_motion": "P 81%; stretches Zn–P"}], "bulk_modulus_GPa": 70, "percent_change_of_axes_for_1_percent_of_volume": {"a": 0.34, "c": 0.33}}, "ground_state": {"method": "r²SCAN+rVV10", "program": "dft", "energy_above_hull_meV_per_atom": 38, "magnetic_order": "none"}, "notes_on_the_results": {"notes": ["A separate calculation of its harmonic spectrum, by frozen waves, found no imaginary mode at its own wavevectors.", "The remaining notes are on the crystal's structure and ground state.", "At its size, the gap in r²SCAN+rVV10 is typically 20 to 40% too narrow, by our tests, and can be under half the real one."]}, "run_times": {"this_property": ["r²SCAN+rVV10 relaxation in a fixed cell, 5 runs (10 atoms, 196 k-points): from 8 s (1 step) to 16 s (4 steps) on 16 vCPUs (AMD EPYC), summing to 55 s.", "r²SCAN+rVV10 finite-difference Γ-point phonons with their ground state, 4 runs (10 atoms): from 40 s (121 k-points) to 2.1 min (361 k-points) on 16 vCPUs, summing to 5.7 min.", "Together these used 1.8 vCPU-hours."]}}